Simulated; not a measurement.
{"formula": "Ba2SrWO6", "space_group": "R-3", "property": "point defect", "of": {"defect": "F on O's site"}, "method": {"name": "r²SCAN supercell at one k-point, searched from several starting structures in PBEsol, relaxed in VASP, given its energies by single points in our DFT code, corrected for its size, and set against HSE06's band edges", "program": "VASP 6.6.1 for the supercells' structures, with our DFT code for their energies, our DFT code for the band edges and the permittivity, and pydefect 0.10.1 for the correction", "known_error": "Twenty donors' levels were 0.15 eV from measured ones on average, but the seven deeper than 0.1 eV were 0.4 off and the worst 1.4; formation energies were 0.5 eV off for Schottky and Frenkel pairs, nearly all in halides, and a like calculation of neutral oxygen vacancies was 0.8 eV off. All those tests but the oxygen vacancies' had VASP's energies for the supercells, and not our DFT code's. The cells weren't relaxed again in our DFT code, which would usually change the energies only slightly. A capture's relaxation and emission peak are more sensitive to that."}, "notes": ["Charges from +1 to −1 were calculated, in a supercell of 60 atoms whose images lie 10.4 Å apart. There, at one mean-value k-point, away from Γ, VASP relaxed nine defect structures with PBEsol, and then, with r²SCAN, the best at each charge that the defect held. A relaxation stops, often at its first step in the second functional, once it is predicted to gain under 4 meV more in the first or 8 meV in the second, and that gain is counted. One that runs out of steps may have up to 50 meV left. The size correction (after Kumagai and Oba) uses a static permittivity of 21 to 43 by axis.", "Only the nearest neighbours are listed, so longer bonds may be left out. In such a compound of W, HSE06's gap may be too wide as well as too narrow, and the levels' depths err with it. The edges' error also passes into the formation energies of charged states, and of those with a shallow or localised carrier.", "The remaining notes are on the crystal's structure and ground state.", "In a wide-gap oxide of Ti, V, Nb, Ta, Mo or W, the gap in r²SCAN is typically 0 to 15% below the measured edge of absorption, by our tests."], "caution": "Some of these results are doubtful; see the notes after them.", "values": {"host_band_gap_eV": 4.44, "stable_charges": [1, 0], "further_charges_may_be_stable": true, "transition_levels": [{"charges": "+1/0", "above_valence_band_eV": 3.76, "below_conduction_band_eV": 0.67, "kind": "electron localised at the defect"}], "formation_energy_with_fermi_level_at_valence_band_top_eV": {"+1": -3.04, "0": 0.73}, "formation_energy_with_fermi_level_in_mid_gap_eV": -0.82, "growth_for_these_energies": {"favours_the_defect": "most", "chemical_potentials_from_elements_at_0_K_eV": {"F": -5.07, "O": -3.76}, "in_equilibrium_with": ["elemental W", "solid BaF₂ from the Materials Project", "solid SrF₂ from the Materials Project"]}, "unpaired_electrons": {"+1": 0, "0": 1}, "capture_of_a_carrier": {"charge_before": 0, "captures": "hole", "zero_phonon_line_eV": 3.76, "relaxation_energy_eV": 1.06, "mean_phonon_energy_meV": 73, "huang_rhys_factor": null, "classical_barrier_to_nonradiative_capture_eV": 1.73, "emission_peak_if_radiative_eV": 2.7, "emission_width_at_300_K_eV": 0.69}}, "structure": {"cell": {"a": 6.125, "c": 14.634}, "sites": [["Ba", "6c", 0, 0, 0.2525], ["Sr", "3a", 0, 0, 0], ["W", "3b", 0, 0, 0.5], ["O", "18f", 0.0444, 0.4612, 0.2426]], "relaxed_in": "r²SCAN", "starting_structure": "a calculated one from the Materials Project"}, "ground_state": {"method": "r²SCAN", "program": "our DFT code", "energy_above_hull_meV_per_atom": 0, "magnetic_order": "none"}, "notes_on_the_results": {"notes": ["Aligned by the mean electrostatic potential, HSE06's valence-band top lies 0.72 eV below r²SCAN's, and its conduction-band bottom 0.36 eV above r²SCAN's, whose gap is 3.36 eV with the supercell's settings. These values leave out spin–orbit coupling, which narrows the ground state's gap by 0.02 eV. Unless it is said below, a deep level stays put while those edges move, so its depth changes by that edge's shift.", "The formation energies and levels are from single points in our DFT code with r²SCAN, at the same k-point, on the structures that VASP relaxed: the perfect cell's and the defect's at a charge of +1, and also as the trapped electron distorts it. The elements' energies are our DFT code's too, as the chemical potentials are. The structures, the spins, the orbitals that decide which states count and the relaxation that follows a capture are VASP's. So are r²SCAN's own gap and band edges above, and the energy by which the perfect crystal traps a carrier, which therefore compares only roughly with the energies here.", "At the level (+1/0) the electron is localised on a single W (one with 1 F and 5 O neighbours). Its energy is taken from the orbital that it fills, in the distorted cell with that orbital empty, since r²SCAN would spread it out, and moves with the conduction-band bottom from r²SCAN to HSE06. It isn't known whether the defect can turn negative, since no starting structure put a second electron into the first one's distortion.", "At a charge of +1, it has 1 W at 2.24 Å, 1 Sr at 2.39 Å, 3 Ba at 2.67 to 3.22 Å and 3 O at 2.69 to 2.72 Å, where O had 1 W at 1.93 Å, 1 Sr at 2.43 Å, 3 Ba at 2.70 to 3.12 Å and 3 O at 2.73 Å. At a charge of 0 the defect has the localised electron. 73% of its orbital is on one W, with 21% in all on three O nearby. The W's 5 bonds to O, of 1.81 to 1.91 Å, lengthen by between 0.00 and 0.09 Å, and its bond to F, of 2.24 Å, hardly changes.", "At a charge of 0 the defect can capture a hole from the valence-band top, which frees 3.76 eV. The atoms then move, by 4.7 amu^½ Å in mass-weighted distance, and give 1.06 eV to phonons, so the emission peaks at 2.70 eV. Of that relaxation, 0.37 eV is the correction for the cell's size, mostly for the ions' polarisation beyond it. The motion and its forces are only those within the cell. By the forces that set off that motion, the phonons' mean energy is 73 meV, and so the Huang–Rhys factor is 15. That makes the band 0.65 eV wide at half its height in the cold, and 0.69 eV at 300 K. The two states' parabolas cross 1.7 eV up, which is the classical barrier to capture without light. Any error in HSE06's gap passes into these energies. Stiff modes rule the phonons' mean energy, and far softer ones the atoms' motion, so that Huang–Rhys factor can't be trusted. The hole is taken from its band's edge, though by this method it first traps itself in this crystal, by 0.90 eV, which would lower the zero-phonon line by as much. In our tests in GaN, this method's emission peaks were 0.15 to 0.9 eV too low.", "At a charge of −1 the extra electrons spread widely from each of the search's usual starting structures that settled in PBEsol, whose conduction band lies too low. So three distorted starting structures were relaxed again at a k-point where that band lies 0.07 eV higher. None gave a settled structure with those electrons localised in the gap. A DX centre isn't ruled out.", "By this method an electron also traps itself in the perfect crystal, by 0.29 eV, so no more than the rest of its depth binds it to the defect.", "F₂ and O₂ are taken as no richer than at 1000 K and 1 bar, and all else is at 0 K. With the Fermi level less than 3.04 eV above the valence-band top its energy is below zero, so it would form until it had pushed the Fermi level back. The supercell's shape and volume were held, and the strain around this F reaches its images, so the formation energies may be too high or too low.", "Another form of this crystal is 1 meV per atom lower, so this one may be unstable to a distortion that this supercell can't hold."]}, "run_times": {"this_property": ["Our DFT code, r²SCAN single point (10 atoms, 4×4×4 k-mesh): 7 s on 4 vCPUs (AMD EPYC).", "Our DFT code, HSE06 single point with band energies (10 atoms, 3×3×3 k-mesh, bands at 2 k-points): 21 s on 16 vCPUs (AMD EPYC).", "Our DFT code, r²SCAN single point with band energies (10 atoms, 5×5×5 k-mesh, bands at 4 k-points): 6 s on 4 vCPUs (AMD EPYC).", "Our DFT code, r²SCAN DFPT Γ-point phonons, permittivity and Born charges with their ground state (10 atoms, 4×4×4 k-mesh, further k-points of its own for the field's response): 17 s on 16 vCPUs (AMD EPYC).", "pydefect, finite-size charge corrections, 12 runs: 2 to 4 s each on 4 vCPUs (AMD EPYC), summing to 31 s.", "Our DFT code, r²SCAN single point, 3 runs (60 atoms, 1 k-point): from 26 s to 27 s (both of those: charged cell) on 4 vCPUs (Intel Xeon), summing to 79 s.", "Our DFT code, r²SCAN single point with band energies (10 atoms, 5×5×5 k-mesh, bands at 16 k-points): 12 s on 4 vCPUs (Intel Xeon).", "Its runs, timed or not, include those on the perfect crystal, and any on an element, but not those behind its hull of competing phases."]}}